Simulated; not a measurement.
{"formula": "Mn", "space_group": "P4_132", "property": "plasma frequency and Fermi velocity", "method": {"name": "r²SCAN", "program": "The DFT code and BoltzTraP2 26.3.1", "known_error": "In our tests on 28 metals, its plasma frequencies missed the measured ones by 13% in the median and were mostly too high, most of all in the magnets Fe and FeSn, at 1.7 and 2.6 times the measured."}, "notes": ["BoltzTraP2 interpolated the bands from 340 irreducible k-points. The sums over the Fermi surface are at 300 K, without spin–orbit coupling, averaged over magnetic domains. The plasma frequency is Drude's, unscreened. All electrons are taken to have one mean free path λ, which isn't calculated. Correlations that make electrons heavier are left out.", "These are the figures of the magnetic order that is given, and can change much with that order.", "The remaining notes are on the crystal's structure and ground state.", "A real form can lie above another if it is made at high pressure or temperature. DFT can also misrank two forms, as r²SCAN puts rutile above anatase, and hcp Co above bcc.", "r²SCAN can give a metal moments that are too large, or that the real one lacks, and can choose the wrong order.", "r²SCAN's large moments on Mn made several metals' volumes over 5% too large in our tests."], "caution": "The crystal's structure or ground state is in some doubt; see the notes after the results.", "structure": {"cell": {"a": 6.586}, "sites": [["Mn", "8c", 0.0594, 0.0594, 0.0594], ["Mn", "12d", 0.125, 0.1975, 0.4475]], "relaxed_in": "r²SCAN", "starting_structure": "a measured one from the Crystallography Open Database"}, "values": {"plasma_frequency_eV": 0.86, "rms_fermi_velocity_1e5_m_per_s": 1.24, "resistivity_times_mean_free_path_1e-16_ohm_m2": 88.2}, "ground_state": {"method": "r²SCAN", "program": "dft", "energy_above_hull_meV_per_atom": 21, "magnetic_order": "antiferromagnetic"}, "notes_on_the_results": {"notes": ["The remaining notes are on the crystal's structure and ground state.", "Its volume ends 13% larger than in the measured structure from which it began, which is beyond the usual error.", "The crystal lies 21 meV per atom above another structure of this formula, in space group Im-3m.", "A non-collinear magnetic order, of which none was calculated, is likely to be lower.", "In its magnetic order, a distortion strains the crystal by up to 0.9% and shifts atoms by up to 0.04 Å, which is averaged out in the structure that is given."]}, "run_times": {"this_property": ["r²SCAN single point with band energies, 8 runs (20 atoms, 320 k-points, spin-polarised): from 87 s (bands at 54 k-points) to 2.7 min (bands at 160 k-points) on 16 vCPUs (AMD EPYC), summing to 18 min.", "BoltzTraP2, band interpolation and Boltzmann transport, 3 runs (20 atoms, 20 bands): from 3 s (128 irreducible k-points) to 5 s (340 irreducible k-points) on 4 vCPUs (AMD EPYC), summing to 12 s.", "Together these used 4.8 vCPU-hours."]}}